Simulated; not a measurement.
{"formula": "C8H13I2NO", "space_group": "P2_1", "property": "band gap", "method": {"name": "HSE06, without phonons or spin–orbit coupling, but for the values that name the coupling", "program": "dft", "known_error": ""}, "notes": ["The change that spin–orbit coupling makes to the gap is from HSE06 made self-consistent with it.", "Coordinates of k are in the reciprocal axes of the conventional cell."], "structure": {"cell": {"a": 8.616, "b": 7.344, "c": 9.227, "beta": 96.38}, "sites": [["C", "2a", 0.0153, 0, 0.1941], ["C", "2a", 0.1449, 0.0124, 0.3183], ["C", "2a", 0.1436, 0.5024, 0.7517], ["C", "2a", 0.2854, 0.5116, 0.8552], ["C", "2a", 0.2896, 0.5112, 0.0001], ["C", "2a", 0.3102, 0.0147, 0.275], ["C", "2a", 0.3118, 0.7936, 0.4633], ["C", "2a", 0.4077, 0.9509, 0.414], ["H", "2a", 0.0251, 0.115, 0.1204], ["H", "2a", 0.0264, 0.8766, 0.1293], ["H", "2a", 0.0805, 0.7426, 0.3726], ["H", "2a", 0.0934, 0.8874, 0.5126], ["H", "2a", 0.1264, 0.1317, 0.3853], ["H", "2a", 0.1879, 0.5047, 0.06], ["H", "2a", 0.3205, 0.9193, 0.1853], ["H", "2a", 0.3276, 0.7666, 0.5799], ["H", "2a", 0.3309, 0.6682, 0.4046], ["H", "2a", 0.3411, 0.1502, 0.2389], ["H", "2a", 0.3925, 0.5172, 0.8038], ["H", "2a", 0.4151, 0.0592, 0.4959], ["H", "2a", 0.4737, 0.409, 0.6011], ["O", "2a", 0.1562, 0.4954, 0.6207], ["N", "2a", 0.1452, 0.8501, 0.4209], ["I", "2a", 0.0712, 0.9958, 0.7639], ["I", "2a", 0.4945, 0.0193, 0.872]], "relaxed_in": "r²SCAN+rVV10", "starting_structure": "a measured one from the Crystallography Open Database"}, "values": {"band_gap_eV": 3.53, "gap_type": "direct", "valence_top_at": "Γ", "conduction_bottom_at": "Γ", "least_direct_gap_eV": 3.53, "band_gap_with_spin_orbit_eV": 3.26, "least_direct_gap_with_spin_orbit_eV": 3.26}, "ground_state": {"method": "r²SCAN+rVV10", "program": "dft", "energy_above_hull_meV_per_atom": 169, "band_gap_eV": 2.71, "band_gap_with_spin_orbit_eV": 2.47, "magnetic_order": "none"}, "notes_on_the_results": {"notes": ["The valence bands are as high at the zone-boundary point k = (0.5, 0, −0.5), to within 0.01 eV."]}, "run_times": {"this_property": ["HSE06 single point with band energies (50 atoms, 3×3×3 k-mesh, bands at 9 k-points): 53 s on 32 vCPUs (Intel Xeon).", "HSE06 single point with band energies (50 atoms, 8 k-points, bands at 2 k-points): 26 s on 16 vCPUs (Intel Xeon).", "HSE06+SOC single point with band energies (50 atoms, 8 k-points, bands at 2 k-points): 4.0 min on 32 vCPUs (Intel Xeon).", "Together these used 2.7 vCPU-hours."]}}